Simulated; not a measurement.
{"formula": "Sr2Ni4GeSb3", "space_group": "P-4m2", "property": "Bader charges", "method": {"name": "r²SCAN, with Bader's analysis of the density", "program": "our DFT code", "known_error": "In our tests on over 100 crystals, our DFT code's and VASP's mean charges of an element differed by 0.01 e in the median, and by about 0.3 e at most, in perchlorates, where our DFT code's match a calculation with all the electrons."}, "notes": ["Sites are numbered by element in the order of the structure's list, and are given only where an element's atoms differ by 0.05 e or more.", "A Bader charge is not an oxidation state: in a salt it's usually smaller, and in an alloy it also counts how the atoms share the space.", "Our own script averages the atoms' charges, and gives any maximum of the density on a bond between two like atoms of a non-metal or metalloid to those atoms.", "Electrons between the atoms, as in an electride, count as an atom's unless the density has a maximum there.", "The values leave out spin–orbit coupling."], "values": {"mean_charges_e": {"Sr": 1.38, "Ni": -0.34, "Ge": -0.25, "Sb": -0.38}, "charges_of_unlike_sites_e": {"Ni1": -0.25, "Ni2": -0.25, "Ni3": -0.43, "Sb1": -0.18, "Sb2": -0.47}, "mean_basin_volumes_Å3": {"Sr": 18.0, "Ni": 15.9, "Ge": 20.3, "Sb": 25.8}}, "structure": {"cell": {"a": 4.4, "c": 10.196}, "sites": [["Sr", "2g", 0, 0.5, 0.25], ["Ni", "1a", 0, 0, 0], ["Ni", "1b", 0.5, 0.5, 0], ["Ni", "2g", 0, 0.5, 0.6176], ["Ge", "1c", 0.5, 0.5, 0.5], ["Sb", "1d", 0, 0, 0.5], ["Sb", "2g", 0, 0.5, 0.872]], "relaxed_in": "r²SCAN", "starting_structure": "a calculated one from the Alexandria database"}, "ground_state": {"method": "r²SCAN", "program": "our DFT code", "energy_above_hull_meV_per_atom": 57, "magnetic_order": "none"}, "run_times": {"this_property": ["Our DFT code, r²SCAN single point with Bader charges (10 atoms, 432 k-points): 55 s on 4 vCPUs (AMD EPYC)."]}}